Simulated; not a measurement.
{"formula": "AgCo2S4", "space_group": "Fd-3m", "property": "vacancy", "of": {"defect": "Co vacancy", "ends_as": "S on Co's site beside a vacancy of S", "charge": 0}, "method": {"name": "r²SCAN supercell, relaxed in a fixed cell", "program": "dft", "known_error": "In 25 pure metals the vacancy's energy was 0.3 eV from the measured one on average and up to 1.1 eV off; no alloy or metallic compound was checked, and of magnetic compounds only two oxides, whose O vacancies were 0.3 and 0.9 eV too high."}, "notes": ["It is in a supercell of 56 atoms that repeats every 9.7 Å.", "In the compound the chemical potential of Co is at most its element's, and wherever it is lower, the vacancy costs less by as much."], "values": {"formation_energy_with_its_atom_put_in_its_element_eV": 3.61, "the_same_with_no_atom_moved_eV": 4.01, "element_as": "ferromagnetic fcc Co (space group Fm-3m, lower in r²SCAN than its usual form)", "change_of_net_moment_muB": 0.0}, "structure": {"origin_choice": 2, "cell": {"a": 9.707}, "sites": [["Ag", "8a", 0.125, 0.125, 0.125], ["Co", "16d", 0.5, 0.5, 0.5], ["S", "32e", 0.2684, 0.2684, 0.2684]], "relaxed_in": "r²SCAN", "starting_structure": "a calculated one, made by putting other elements into a structure from the Materials Project or the Crystallography Open Database and relaxing it with the learned potential PET-OMat"}, "ground_state": {"method": "r²SCAN", "program": "dft", "energy_above_hull_meV_per_atom": 29, "magnetic_order": "none"}, "notes_on_the_results": {"notes": ["Relaxing moves the nearest atoms: 6 S by between 1.84 Å inwards and 0.26 Å outwards. One S atom moves into the empty site and leaves its own, so the defect is an antisite beside a vacancy of S. The distances that shorten by 0.4 Å or more, to under 3.6 Å, are 2 S–S from 3.45 to 2.30 Å, 2 S–S from 2.93 to 2.43 Å, 1 S–S from 4.52 to 2.89 Å and 1 Co–S from 4.32 to 3.29 Å.", "A learned potential (PET-OMat) gave DFT its first guess. It also pushed the atoms around this vacancy to look for other minima, and the lowest that it reached in that way led DFT to the form that counts. Such a search can miss a still lower one. Also relaxed: the same site from its first guess, 0.03 eV higher (its largest move is S's 0.17 Å)."]}, "run_times": {"this_property": ["The learned potential PET-OMat, relaxations of a supercell with a vacancy (55 atoms, 1 defect position): 35 s on 16 vCPUs (Intel Xeon).", "r²SCAN relaxation in a fixed cell, 4 runs (3×3×3 k-mesh): from 11 s (55 atoms, 4 steps) to 2.0 min (55 atoms, 8 steps) on 16 vCPUs, summing to 4.0 min.", "r²SCAN single point, 9 runs (55 atoms): from 9 s (3×3×3 k-mesh) to 3.9 min (256 k-points) on 16 vCPUs, summing to 12 min.", "r²SCAN single point, 2 runs (14 atoms): 6 s (108 k-points) and 19 s (1,024 k-points) on 4 vCPUs (Intel Xeon).", "Together these used 4.5 vCPU-hours.", "Its runs, timed or not, include those on the perfect crystal, but not any shared ones behind its element's energy."]}}